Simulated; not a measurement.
{"material": "amorphous Zn₀.₉Ta₀.₁O₀.₇N₀.₃ on GaN", "family": "amorphous insulators on GaN and silicon carbide", "design": {"channel": "GaN", "host": "Zn", "guest": "Ta", "share": 0.1, "nitrogen": 0.3}, "what": "one cell of amorphous Zn₀.₉Ta₀.₁O₀.₇N₀.₃", "formula": "Ta7Zn63N21O49", "method": "Quenched from the melt with the learned potential PET-MAD, which also gave the vibrations, and relaxed with its cell in r²SCAN (our DFT code). The gap with vibrations is from one snapshot, so its difference from the gap at rest is noisy. A gap is at Γ. It passes over one filled level for every 20 anions, and up to as many empty ones that are spread over fewer than ten atoms. The optical permittivity is from r²SCAN in VASP.", "check_against_measurements": {"summary": "Barriers for holes were compared with 18 photoemission values from three groups, mostly of simple oxides on GaN. A change of insulator within one group's values was 0.63 eV off, against 1.03 eV for predicting no change, but among the metal oxides alone it was hardly better than predicting no change. Barriers for electrons failed the same check (1.6 eV off, no better than no change), and oxynitrides, the interface's own dipole and the other properties are unchecked.", "properties": {"barrier for holes": {"bar": "missed, with an error in a change of 0.63 eV, where 0.5 was allowed and predicting no change gives 1.03", "least_change_taken_as_resolved": "0.65 eV"}}, "failed": {"barrier for electrons": "an error in a change of 1.63 eV, against a bar of 0.50 and 1.60 for predicting no change"}}, "known_limit": "Against 12 measured cases on GaN and SiC, ten of this method's conduction edges were within about 0.8 eV, as often high as low. MgO's was about 3 eV too low, and that of an oxide of Al and Ti 1.5 eV too high. So a change in the barrier for electrons between insulators was no better than predicting none.", "caveats": ["By our own rule, a cell is partly crystallised if its cations' strongest Bragg peak is over half a perfect crystal's. Glassy ones have 0.15 to 0.4 of it, and some lie between.", "The hybrid's gaps of these glasses can miss those of real films by about 2 eV either way. Silica's is 9.9 eV against a measured 8.9 (Afanas'ev and Stesmans, 2000), and MgO's barriers on GaN are 2.3 eV for holes and 0.1 for electrons, against a measured 1.2 and 2.8 (Supardan and colleagues, 2019)."], "quench_ps": 15.9, "partly_crystallised": false, "density_g_cm3": 5.711, "optical_permittivity_zz": 4.697, "gap_ev": {"r2scan": 1.459, "hse06": 2.448, "dielectric_dependent_pbe0": 2.859, "dielectric_dependent_pbe0_with_vibrations": 2.596}, "cations": {"Ta": {"anions_around": 4.714, "median_bond_angstrom": 1.92}, "Zn": {"anions_around": 3.635, "median_bond_angstrom": 1.982}}, "largest_force_left_ev_angstrom": 0.04, "structure_from_learned_potential": {"lattice_angstrom": [[12.367, 0.0, 0.0], [0.0, 12.367, 0.0], [0.0, 0.0, 12.367]], "sites_fractional": [["Zn", 0.4527, 0.1176, 0.6141], ["Zn", 0.4722, 0.3634, 0.4829], ["N", 0.7304, 0.1867, 0.0236], ["O", 0.9753, 0.8331, 0.3479], ["Zn", 0.1121, 0.8158, 0.2452], ["Zn", 0.0491, 0.0109, 0.7717], ["Zn", 0.8243, 0.0203, 0.8342], ["Zn", 0.9562, 0.5314, 0.5817], ["O", 0.9016, 0.5306, 0.8141], ["O", 0.6371, 0.1028, 0.5973], ["N", 0.0966, 0.4392, 0.0226], ["Zn", 0.0227, 0.1866, 0.9096], ["O", 0.9272, 0.31, 0.8764], ["O", 0.8809, 0.1461, 0.2411], ["O", 0.2767, 0.5263, 0.7205], ["O", 0.6393, 0.3443, 0.5488], ["N", 0.106, 0.6653, 0.8402], ["Zn", 0.6818, 0.2425, 0.6662], ["Zn", 0.6185, 0.1928, 0.4635], ["Zn", 0.4184, 0.2412, 0.3], ["Ta", 0.6542, 0.9733, 0.6957], ["O", 0.4633, 0.1981, 0.4717], ["Ta", 0.6213, 0.2788, 0.0936], ["O", 0.5074, 0.2111, 0.1712], ["Zn", 0.7786, 0.6855, 0.0143], ["N", 0.2767, 0.1842, 0.3302], ["Zn", 0.9531, 0.682, 0.8317], ["Zn", 0.1883, 0.5894, 0.332], ["O", 0.8588, 0.7535, 0.7214], ["Zn", 0.7594, 0.5671, 0.79], ["Zn", 0.9781, 0.4436, 0.3519], ["N", 0.8021, 0.7186, 0.4575], ["O", 0.192, 0.8656, 0.4589], ["Zn", 0.169, 0.102, 0.0405], ["Zn", 0.5766, 0.6962, 0.7519], ["Zn", 0.2727, 0.9305, 0.9877], ["Zn", 0.415, 0.7478, 0.9344], ["O", 0.8147, 0.0004, 0.6749], ["Zn", 0.4823, 0.623, 0.3702], ["Zn", 0.7459, 0.8171, 0.8266], ["Zn", 0.2088, 0.9461, 0.5926], ["Zn", 0.3242, 0.8083, 0.367], ["Zn", 0.9503, 0.6346, 0.1791], ["O", 0.2975, 0.2973, 0.0586], ["Zn", 0.9608, 0.4651, 0.9408], ["Zn", 0.0216, 0.0886, 0.2128], ["Zn", 0.8055, 0.2823, 0.2668], ["O", 0.6953, 0.6783, 0.8822], ["O", 0.4013, 0.6959, 0.4696], ["N", 0.8602, 0.478, 0.4695], ["Zn", 0.1918, 0.3111, 0.319], ["O", 0.8898, 0.7992, 0.9308], ["N", 0.6885, 0.3758, 0.1937], ["Zn", 0.6253, 0.0517, 0.9795], ["O", 0.0052, 0.7746, 0.1242], ["O", 0.5678, 0.3692, 0.9876], ["O", 0.8786, 0.5662, 0.0494], ["Zn", 0.5735, 0.7145, 0.1425], ["N", 0.0745, 0.3388, 0.4153], ["Zn", 0.5736, 0.9412, 0.3338], ["Zn", 0.0556, 0.9542, 0.4159], ["Zn", 0.8647, 0.131, 0.0829], ["Zn", 0.5678, 0.4589, 0.2567], ["Zn", 0.1243, 0.5438, 0.7454], ["O", 0.1819, 0.1681, 0.8708], ["O", 0.7549, 0.2209, 0.4021], ["O", 0.1125, 0.939, 0.008], ["O", 0.4967, 0.1634, 0.9404], ["O", 0.493, 0.9929, 0.6991], ["Zn", 0.0211, 0.3244, 0.1139], ["O", 0.031, 0.1596, 0.7105], ["Zn", 0.7494, 0.7333, 0.6027], ["O", 0.05, 0.435, 0.661], ["Zn", 0.7805, 0.2728, 0.9011], ["Zn", 0.1885, 0.1792, 0.6978], ["O", 0.7098, 0.7696, 0.1222], ["N", 0.2132, 0.5558, 0.4885], ["N", 0.9595, 0.0697, 0.4607], ["Zn", 0.1628, 0.7246, 0.5301], ["O", 0.4391, 0.7773, 0.0848], ["Ta", 0.7652, 0.5823, 0.3992], ["O", 0.4319, 0.9126, 0.3059], ["Zn", 0.0185, 0.2041, 0.4366], ["O", 0.2762, 0.7316, 0.644], ["N", 0.7213, 0.9574, 0.3238], ["N", 0.2397, 0.7228, 0.2615], ["O", 0.0171, 0.679, 0.57], ["O", 0.1174, 0.9819, 0.2629], ["O", 0.5826, 0.9834, 0.1088], ["O", 0.6168, 0.5487, 0.4157], ["Zn", 0.1647, 0.6011, 0.961], ["O", 0.9195, 0.3838, 0.2134], ["Zn", 0.3989, 0.9206, 0.7781], ["N", 0.3089, 0.0362, 0.0973], ["Zn", 0.8219, 0.0719, 0.3727], ["N", 0.3029, 0.5637, 0.0258], ["Zn", 0.1972, 0.783, 0.7799], ["Zn", 0.2886, 0.1814, 0.4855], ["Zn", 0.5953, 0.4913, 0.5889], ["O", 0.4584, 0.3862, 0.3318], ["N", 0.4402, 0.4784, 0.5827], ["O", 0.2498, 0.2944, 0.6038], ["O", 0.9567, 0.0291, 0.8983], ["Ta", 0.9716, 0.8862, 0.0259], ["O", 0.8003, 0.5949, 0.254], ["O", 0.5004, 0.6017, 0.2196], ["O", 0.4848, 0.2339, 0.7122], ["O", 0.4639, 0.6441, 0.8356], ["N", 0.3836, 0.3739, 0.8464], ["Zn", 0.3687, 0.5291, 0.8672], ["Zn", 0.2736, 0.2824, 0.8978], ["O", 0.2851, 0.079, 0.6086], ["Ta", 0.514, 0.2864, 0.8509], ["O", 0.216, 0.4481, 0.239], ["Zn", 0.7188, 0.9218, 0.1641], ["O", 0.6659, 0.3129, 0.8054], ["Ta", 0.2359, 0.4357, 0.0892], ["Zn", 0.7961, 0.3397, 0.5049], ["Zn", 0.815, 0.8468, 0.3684], ["N", 0.1066, 0.8945, 0.6977], ["N", 0.313, 0.8482, 0.8697], ["N", 0.0333, 0.1752, 0.075], ["Zn", 0.9685, 0.6967, 0.4203], ["Zn", 0.3967, 0.1616, 0.0689], ["Zn", 0.2567, 0.0564, 0.2478], ["N", 0.679, 0.9759, 0.8532], ["Zn", 0.9612, 0.3144, 0.7169], ["N", 0.6424, 0.8217, 0.6766], ["Zn", 0.9065, 0.1072, 0.6037], ["Zn", 0.9846, 0.8121, 0.6604], ["Zn", 0.8008, 0.4733, 0.1467], ["O", 0.0236, 0.593, 0.3119], ["Ta", 0.3303, 0.5967, 0.579], ["Zn", 0.4393, 0.9307, 0.1431], ["O", 0.6765, 0.5936, 0.6645], ["Zn", 0.3589, 0.3805, 0.6836], ["Zn", 0.3356, 0.6703, 0.1501], ["Zn", 0.155, 0.407, 0.5347], ["O", 0.842, 0.2548, 0.6328], ["O", 0.8681, 0.9678, 0.0996]]}, "structure_after_r2scan": {"lattice_angstrom": [[12.375, -0.025, 0.08], [-0.025, 11.977, 0.053], [0.08, 0.053, 12.682]], "sites_fractional": [["Zn", 0.4556, 0.1197, 0.6301], ["Zn", 0.4777, 0.3592, 0.492], ["N", 0.7336, 0.1907, 0.0191], ["O", 0.9711, 0.8394, 0.3393], ["Zn", 0.1066, 0.8192, 0.2369], ["Zn", 0.0557, 0.0229, 0.7697], ["Zn", 0.831, 0.0217, 0.835], ["Zn", 0.952, 0.532, 0.5796], ["O", 0.8927, 0.5153, 0.8215], ["O", 0.6464, 0.089, 0.5915], ["N", 0.093, 0.4397, 0.0265], ["Zn", 0.0401, 0.1824, 0.9296], ["O", 0.9371, 0.2959, 0.8773], ["O", 0.8662, 0.1404, 0.2387], ["O", 0.2746, 0.537, 0.7153], ["O", 0.6359, 0.3447, 0.5522], ["N", 0.0978, 0.663, 0.8366], ["Zn", 0.6804, 0.2488, 0.6731], ["Zn", 0.6198, 0.1861, 0.4714], ["Zn", 0.4146, 0.2625, 0.2962], ["Ta", 0.6575, 0.9701, 0.6977], ["O", 0.4653, 0.1956, 0.4891], ["Ta", 0.618, 0.2777, 0.0871], ["O", 0.4988, 0.2236, 0.1708], ["Zn", 0.7762, 0.6789, 0.0102], ["N", 0.2858, 0.184, 0.3326], ["Zn", 0.9422, 0.6698, 0.8267], ["Zn", 0.1847, 0.5912, 0.3299], ["O", 0.8607, 0.7527, 0.721], ["Zn", 0.7407, 0.5218, 0.8025], ["Zn", 0.9753, 0.4431, 0.3551], ["N", 0.8038, 0.7213, 0.4598], ["O", 0.1909, 0.8711, 0.4558], ["Zn", 0.158, 0.0754, 0.0925], ["Zn", 0.586, 0.6861, 0.7556], ["Zn", 0.2721, 0.9359, 0.9816], ["Zn", 0.4106, 0.7398, 0.9379], ["O", 0.8211, 0.998, 0.6822], ["Zn", 0.4638, 0.5827, 0.3734], ["Zn", 0.748, 0.809, 0.827], ["Zn", 0.2227, 0.934, 0.5961], ["Zn", 0.32, 0.8069, 0.3615], ["Zn", 0.9467, 0.6346, 0.1811], ["O", 0.2991, 0.3025, 0.0444], ["Zn", 0.9634, 0.4613, 0.9421], ["Zn", 0.0094, 0.0922, 0.2369], ["Zn", 0.7967, 0.2815, 0.2698], ["O", 0.6992, 0.6622, 0.8805], ["O", 0.4005, 0.6971, 0.4564], ["N", 0.8591, 0.4778, 0.4687], ["Zn", 0.1911, 0.3075, 0.3201], ["O", 0.8897, 0.7911, 0.9303], ["N", 0.6854, 0.3708, 0.1902], ["Zn", 0.6331, 0.0463, 0.9766], ["O", 0.0027, 0.7735, 0.1207], ["O", 0.572, 0.3852, 0.9914], ["O", 0.8795, 0.5627, 0.0533], ["Zn", 0.5714, 0.7081, 0.1431], ["N", 0.0772, 0.3404, 0.4166], ["Zn", 0.5609, 0.9514, 0.3233], ["Zn", 0.058, 0.9529, 0.4147], ["Zn", 0.8657, 0.1327, 0.0834], ["Zn", 0.5695, 0.4592, 0.2444], ["Zn", 0.1199, 0.5428, 0.7412], ["O", 0.1768, 0.176, 0.8455], ["O", 0.7525, 0.2217, 0.4054], ["O", 0.1142, 0.9338, 0.0137], ["O", 0.5081, 0.1801, 0.9529], ["O", 0.4969, 0.99, 0.7096], ["Zn", 0.0199, 0.3263, 0.1232], ["O", 0.032, 0.1599, 0.6847], ["Zn", 0.7562, 0.726, 0.6064], ["O", 0.0476, 0.4349, 0.6568], ["Zn", 0.7863, 0.2813, 0.8998], ["Zn", 0.1882, 0.1829, 0.6844], ["O", 0.7056, 0.7657, 0.1154], ["N", 0.2129, 0.5639, 0.4859], ["N", 0.9522, 0.0662, 0.454], ["Zn", 0.157, 0.7267, 0.5259], ["O", 0.4412, 0.7766, 0.082], ["Ta", 0.7633, 0.584, 0.3994], ["O", 0.4152, 0.9315, 0.2989], ["Zn", 0.0164, 0.2042, 0.4406], ["O", 0.2793, 0.7507, 0.6337], ["N", 0.7095, 0.9566, 0.3177], ["N", 0.2358, 0.7264, 0.2561], ["O", 0.0124, 0.6844, 0.5661], ["O", 0.1252, 0.9909, 0.2565], ["O", 0.5845, 0.9917, 0.1097], ["O", 0.6163, 0.554, 0.4216], ["Zn", 0.1603, 0.6073, 0.9568], ["O", 0.9167, 0.383, 0.2213], ["Zn", 0.3997, 0.9115, 0.7816], ["N", 0.3117, 0.0327, 0.0979], ["Zn", 0.8128, 0.0684, 0.3734], ["N", 0.2994, 0.5705, 0.0178], ["Zn", 0.1906, 0.7859, 0.7802], ["Zn", 0.2997, 0.1763, 0.484], ["Zn", 0.5954, 0.5025, 0.5848], ["O", 0.4613, 0.4055, 0.3439], ["N", 0.4402, 0.4885, 0.5768], ["O", 0.2565, 0.2997, 0.5959], ["O", 0.9644, 0.0256, 0.8986], ["Ta", 0.9685, 0.8852, 0.0191], ["O", 0.7966, 0.5963, 0.2564], ["O", 0.4928, 0.5977, 0.2195], ["O", 0.5323, 0.2198, 0.7321], ["O", 0.4657, 0.6432, 0.8344], ["N", 0.3896, 0.3704, 0.8311], ["Zn", 0.3621, 0.5305, 0.8578], ["Zn", 0.2778, 0.2762, 0.8908], ["O", 0.2945, 0.0774, 0.6101], ["Ta", 0.5271, 0.3028, 0.8575], ["O", 0.2196, 0.4464, 0.2331], ["Zn", 0.7184, 0.9202, 0.1628], ["O", 0.678, 0.3576, 0.8123], ["Ta", 0.2333, 0.439, 0.0849], ["Zn", 0.7932, 0.3386, 0.5103], ["Zn", 0.8077, 0.8486, 0.3667], ["N", 0.1086, 0.8993, 0.697], ["N", 0.3081, 0.8415, 0.8714], ["N", 0.0326, 0.1715, 0.0871], ["Zn", 0.9673, 0.7023, 0.4188], ["Zn", 0.3925, 0.1656, 0.069], ["Zn", 0.285, 0.0407, 0.2633], ["N", 0.6852, 0.972, 0.8537], ["Zn", 0.9627, 0.3079, 0.7207], ["N", 0.6454, 0.8158, 0.6765], ["Zn", 0.9032, 0.104, 0.5988], ["Zn", 0.9836, 0.82, 0.664], ["Zn", 0.7999, 0.4718, 0.1492], ["O", 0.022, 0.5956, 0.3113], ["Ta", 0.3307, 0.6093, 0.5721], ["Zn", 0.4405, 0.9329, 0.1312], ["O", 0.687, 0.5828, 0.67], ["Zn", 0.3546, 0.3928, 0.6785], ["Zn", 0.3325, 0.6743, 0.1481], ["Zn", 0.1553, 0.4111, 0.5325], ["O", 0.8353, 0.2559, 0.6395], ["O", 0.8632, 0.9647, 0.0927]]}, "run_times": ["r²SCAN and HSE06 on the channel's crystal in our DFT code (4 atoms): 11 s on 16 vCPUs (Intel Xeon).", "melt, quench and vibrations of the glass with PET-MAD, 6 runs (140 atoms): 3,930 to 4,071 s each on 4 vCPUs (AMD EPYC).", "r²SCAN relaxation of the glass in our DFT code, 6 runs (140 atoms): 336 to 2,081 s each on 16 vCPUs (AMD EPYC, Intel Xeon).", "levels of the glass in our DFT code, once with HSE06 and twice with dielectric-dependent PBE0, 6 runs (140 atoms): 704 to 1,153 s each on 16 vCPUs (AMD EPYC).", "melt and quench of the insulator on the channel with PET-MAD, 10 runs (316 atoms): 930 to 1,971 s each on 16 vCPUs (AMD EPYC, Intel Xeon).", "r²SCAN relaxation of the stack in our DFT code, 10 runs (406 atoms): 478 to 844 s each on 16 vCPUs (AMD EPYC, Intel Xeon)."]}